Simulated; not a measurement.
{"material": "Os(0001) on LaAlO₃(10−10) (rhombohedral perovskite structure)", "family": "metal films on oxides and halides", "design": {"metal": "Os(0001)", "substrate": "LaAlO3(10-10)"}, "interface": "Os(0001) on LaAlO₃(10−10) (rhombohedral perovskite structure)", "metal_structure": "hcp", "model": "A clean film on a clean face, at 0 K. It is strained to a common cell with at least six of its atoms to a layer, and never to a smaller one or a multiple of that, even where the two lattices match, so it usually meets the face at many different sites. The work of adhesion is the work to part them, or twice the metal's surface energy if that is less. The contact angle follows from it by the Young–Dupré equation.", "method": "r²SCAN+rVV10 with PAW at 450 eV, in the DFT code. The learned potential PET-MAD searched for the face's reconstruction and the film's placing, and DFT relaxed the lowest that it found, with the ceramic's lower half held and the film's outer layers rigid. There is no dipole correction. Each material's crystal and surface energy, and an insulator's band edges, were calculated once beforehand, and aren't among this design's timed runs.", "check_against_measurements": {"summary": "The work of adhesion was compared with published wetting, mostly read at second hand (Harding 1970, Ogino 1973, Li 1992, Gladkikh 2015, and others). Nearly all is of liquid drops, whose works were divided by 0.78, the median ratio of the liquids' measured tensions to the calculated surface energies. On 46 pairs, changes were 0.73 J/m² off, against 0.84 for predicting none, but changes of substrate alone were no better than predicting none, and Fe, Co and Ni on silica came out about 1 J/m² too low. So the least change is supported only for a change of metal. A single contact angle, fitted to all pairs, does better, at 0.60. Pairs that reacted in the laboratory were left out, though some are allowed here, such as Ti on MgO. The angle was not scored, and the height and the barrier are unchecked. Three pairs that were found later, on Y₂O₃ and BaTiO₃, were missed by 0.4 to 0.6 J/m², and leave those figures nearly as they are. Only 16 of the listed crystals were compared, so the rest are unchecked, as are films of Sb, Bi and compounds.", "properties": {"work of adhesion": {"bar": "missed, with an error in a change of 0.73 J/m² where at most 0.45 was allowed, and 73% of signs right where 80% were needed", "least_change_taken_as_resolved": "0.8 J/m²"}}, "failed": {"a work of adhesion's change between two substrates": "an error in a change of 0.68 J/m², against a bar of 0.45 and 0.60 for predicting no change"}}, "work_of_adhesion_J_per_m2": 1.14, "work_to_part_J_per_m2": 1.14, "work_to_part_before_sides_relax_J_per_m2": 1.35, "work_to_part_by_PET_MAD_J_per_m2": 0.78, "given_back_as_sides_relax_J_per_m2": {"film": 0.06, "ceramic": 0.16}, "contact_angle_degrees": 133, "metal_surface_energy_J_per_m2": 3.64, "ceramic_surface_energy_mean_of_both_faces_J_per_m2": 1.86, "first_layer_above_highest_ceramic_atom_angstrom": 2.01, "first_layer_to_nearest_ceramic_atom": {"Os–O": {"least_angstrom": 2.08, "mean_angstrom": 3.13, "film_atoms": 22, "film_atoms_near_the_least": 4, "near_means_within_angstrom": 0.35}, "Os–La": {"least_angstrom": 3.11, "mean_angstrom": 3.85, "film_atoms": 22, "film_atoms_near_the_least": 4, "near_means_within_angstrom": 0.35}, "Os–Al": {"least_angstrom": 3.29, "mean_angstrom": 4.03, "film_atoms": 22, "film_atoms_near_the_least": 6, "near_means_within_angstrom": 0.35}}, "in_the_top_angstrom_of_a_cell_of_the_bare_face": "2 O and 2 La", "area_angstrom2": 140.0, "film_principal_strains": [0.0219, -0.0354], "angle_as_laid_between_film_shortest_in_plane_bond_and_face_shortest_repeat_degrees": 0.0, "k_mesh": [5, 1, 1], "electron_barrier_with_HSE06_edges_eV": 2.18, "ceramic_HSE06_gap_on_its_mesh_eV": 5.29, "barrier_range_over_the_middle_atoms_eV": 0.4, "barrier_definition": "The bulk's HSE06 conduction edge, lined up on the electrostatic potential at the slab's middle atoms, less the slab's r²SCAN+rVV10 Fermi level. The range is the span of those atoms' line-ups. That span is between single sites of a thin, relaxed slab, and isn't the mean's error. In 173 test designs the innermost atoms alone moved the mean by at most about 0.25 eV.", "bulk_HSE06_and_r2SCAN_edges_seconds_on_16_CPUs": 36, "crystals": ["LaAlO₃ is indexed in R-3c, with a = 5.353 Å, c = 13.077 Å, as DFT relaxed it. It started from the Crystallography Open Database's entry 1521190, which PET-MAD relaxed first."], "structure_relaxed_by_PET_MAD": {"cell_angstrom": [[-2.028, 4.954, 0.0], [-24.205, -9.908, 0.0], [0.0, 0.0, 29.264]], "elements": ["O", "O", "O", "O", "O", "O", "La", "La", "La", "La", "Al", "Al", "Al", "Al", "O", "O", "O", "O", "O", "O", "O", "O", "O", "O", "O", "O", "La", "La", "La", "La", "Al", "Al", "Al", "Al", "O", "O", "O", "O", "O", "O", "O", "O", "O", "O", "O", "O", "La", "La", "La", "La", "Al", "Al", "Al", "Al", "O", "O", "O", "O", "O", "O", "O", "O", "O", "O", "O", "O", "La", "La", "La", "La", "Al", "Al", "Al", "Al", "O", "O", "O", "O", "O", "O", "O", "O", "O", "O", "O", "O", "La", "La", "La", "La", "Al", "Al", "Al", "Al", "O", "O", "O", "O", "O", "O", "O", "O", "O", "O", "O", "O", "La", "La", "La", "La", "Al", "Al", "Al", "Al", "O", "O", "O", "O", "O", "O", "Os", "Os", "Os", "Os", "Os", "Os", "Os", "Os", "Os", "Os", "Os", "Os", "Os", "Os", "Os", "Os", "Os", "Os", "Os", "Os", "Os", "Os", "Os", "Os", "Os", "Os", "Os", "Os", "Os", "Os", "Os", "Os", "Os", "Os", "Os", "Os", "Os", "Os", "Os", "Os", "Os", "Os", "Os", "Os", "Os", "Os", "Os", "Os", "Os", "Os", "Os", "Os", "Os", "Os", "Os", "Os", "Os", "Os", "Os", "Os", "Os", "Os", "Os", "Os", "Os", "Os", "Os", "Os", "Os", "Os", "Os", "Os", "Os", "Os", "Os", "Os", "Os", "Os", "Os", "Os", "Os", "Os", "Os", "Os", "Os", "Os", "Os", "Os"], "positions_angstrom": [[-9.143, -3.412, 5.501], [-21.245, -8.366, 5.501], [-4.887, 3.45, 5.5], [-16.99, -1.504, 5.5], [-2.165, 1.704, 6.619], [-14.267, -3.25, 6.619], [-9.204, 1.975, 6.414], [-21.306, -2.979, 6.414], [-1.154, -0.43, 6.414], [-13.257, -5.385, 6.414], [-4.099, -1.662, 6.667], [-16.202, -6.616, 6.667], [-12.167, 0.79, 6.666], [-24.27, -4.164, 6.666], [-8.427, -0.256, 6.62], [-20.53, -5.211, 6.62], [-12.676, -0.862, 6.94], [-24.778, -5.816, 6.94], [-5.618, -0.837, 6.94], [-17.72, -5.791, 6.94], [-6.52, 1.701, 7.312], [-18.623, -3.254, 7.312], [-11.534, -3.302, 7.31], [-23.637, -8.256, 7.31], [-11.018, 1.032, 8.05], [-23.121, -3.922, 8.05], [-4.028, 1.285, 8.011], [-16.13, -3.669, 8.011], [-10.05, -1.262, 8.011], [-22.152, -6.216, 8.011], [-1.026, 2.49, 7.869], [-13.128, -2.465, 7.869], [-7.066, -0.016, 7.87], [-19.168, -4.97, 7.87], [-3.108, -1.03, 8.05], [-15.211, -5.984, 8.05], [-7.554, -1.738, 8.636], [-19.656, -6.692, 8.636], [-2.582, 3.373, 8.636], [-14.684, -1.581, 8.636], [-1.46, 0.888, 8.992], [-13.562, -4.066, 8.992], [-8.498, 0.82, 8.993], [-20.601, -4.134, 8.993], [-5.961, 0.223, 9.473], [-18.064, -4.731, 9.473], [-11.146, -4.558, 9.594], [-23.248, -9.512, 9.594], [-7.12, 2.866, 9.595], [-19.222, -2.089, 9.595], [-10.082, 1.654, 9.596], [-22.185, -3.3, 9.596], [-2.006, -0.817, 9.596], [-14.108, -5.771, 9.596], [-12.173, -1.861, 9.473], [-24.276, -6.816, 9.473], [-4.518, 2.408, 10.194], [-16.621, -2.546, 10.194], [-9.612, -2.408, 10.194], [-21.715, -7.362, 10.194], [-10.582, 0.056, 10.476], [-22.68, -4.895, 10.506], [-3.475, -0.026, 10.471], [-15.579, -4.982, 10.508], [-2.975, 4.348, 11.168], [-15.065, -0.602, 11.167], [-7.993, -0.385, 11.0], [-20.115, -5.334, 11.047], [-1.947, 2.091, 11.03], [-14.06, -2.866, 11.03], [-5.049, 0.813, 11.056], [-17.162, -4.124, 11.079], [-11.112, -1.655, 11.057], [-23.209, -6.612, 11.081], [-7.14, -2.716, 11.146], [-19.254, -7.649, 11.178], [-11.608, -3.359, 11.66], [-23.77, -8.314, 11.667], [-6.631, 1.637, 11.66], [-18.733, -3.279, 11.664], [-5.544, -0.768, 11.937], [-17.662, -5.687, 12.014], [-12.563, -0.9, 11.98], [-24.672, -5.837, 11.994], [-10.05, -1.41, 12.682], [-22.135, -6.419, 12.706], [-3.059, -1.233, 12.59], [-15.178, -6.161, 12.66], [-11.118, 1.207, 12.584], [-23.234, -3.772, 12.656], [-26.225, -4.977, 12.765], [-14.088, -0.022, 12.752], [-6.028, -2.447, 12.728], [-18.155, -7.401, 12.769], [-4.145, 1.384, 12.67], [-16.237, -3.513, 12.712], [-8.584, 0.8, 13.343], [-20.696, -4.157, 13.352], [-1.597, 0.791, 13.386], [-13.589, -4.061, 13.332], [-2.463, 3.31, 13.654], [-14.55, -1.603, 13.686], [-7.455, -1.624, 13.608], [-19.607, -6.562, 13.705], [-6.7, 2.793, 13.989], [-18.832, -2.192, 14.032], [-11.996, -2.119, 14.239], [-24.161, -7.069, 14.296], [-6.062, 0.503, 14.212], [-18.118, -4.464, 14.292], [-8.934, -0.8, 13.957], [-21.11, -5.722, 14.044], [-2.974, 1.684, 14.013], [-14.996, -3.259, 14.022], [-10.879, -4.222, 14.004], [-23.075, -9.164, 14.027], [-4.035, 1.013, 15.233], [-15.815, -4.315, 15.134], [-9.999, -1.047, 15.272], [-22.488, -5.612, 15.13], [-7.614, 1.209, 17.293], [-8.594, 3.699, 17.282], [-10.293, 1.686, 17.321], [-12.126, -0.345, 17.337], [-11.442, 4.138, 17.245], [-13.134, 2.092, 17.354], [-14.855, 0.086, 17.298], [-16.585, -1.93, 17.312], [-15.807, 2.576, 17.292], [-17.616, 0.562, 17.194], [-19.313, -1.512, 17.31], [-21.049, -3.494, 17.307], [-20.375, 0.992, 17.343], [-22.023, -1.038, 17.295], [-23.778, -3.07, 17.307], [-25.526, -5.053, 17.285], [-24.768, -0.602, 17.204], [-26.621, -2.619, 17.324], [-28.25, -4.669, 17.327], [-30.108, -6.693, 17.31], [-29.266, -2.128, 17.318], [-30.931, -4.168, 17.224], [-7.35, 2.744, 19.415], [-8.321, 5.229, 19.378], [-10.096, 3.218, 19.396], [-11.81, 1.18, 19.443], [-9.084, 0.714, 19.404], [-12.852, 3.653, 19.412], [-14.599, 1.616, 19.42], [-16.345, -0.398, 19.389], [-13.577, -0.85, 19.42], [-17.339, 2.067, 19.387], [-19.055, 0.041, 19.396], [-20.805, -1.98, 19.417], [-18.056, -2.43, 19.438], [-21.844, 0.492, 19.431], [-23.566, -1.534, 19.389], [-25.299, -3.553, 19.418], [-22.55, -4.022, 19.388], [-26.305, -1.068, 19.391], [-28.068, -3.111, 19.44], [-29.806, -5.144, 19.398], [-27.017, -5.583, 19.406], [-30.814, -2.66, 19.388], [-7.58, 1.236, 21.609], [-8.594, 3.713, 21.609], [-10.333, 1.686, 21.609], [-12.073, -0.341, 21.609], [-11.347, 4.163, 21.609], [-13.087, 2.136, 21.609], [-14.826, 0.11, 21.609], [-16.566, -1.917, 21.609], [-15.84, 2.587, 21.609], [-17.58, 0.56, 21.609], [-19.32, -1.467, 21.609], [-21.059, -3.493, 21.609], [-20.334, 1.01, 21.609], [-22.073, -1.016, 21.609], [-23.813, -3.043, 21.609], [-25.552, -5.07, 21.609], [-24.827, -0.566, 21.609], [-26.566, -2.593, 21.609], [-28.306, -4.619, 21.609], [-30.045, -6.646, 21.609], [-29.32, -2.142, 21.609], [-31.059, -4.169, 21.609], [-7.338, 2.737, 23.764], [-8.352, 5.214, 23.764], [-10.092, 3.187, 23.764], [-11.831, 1.161, 23.764], [-9.078, 0.71, 23.764], [-12.845, 3.638, 23.764], [-14.585, 1.611, 23.764], [-16.324, -0.416, 23.764], [-13.571, -0.866, 23.764], [-17.338, 2.061, 23.764], [-19.078, 0.035, 23.764], [-20.817, -1.992, 23.764], [-18.064, -2.442, 23.764], [-21.831, 0.485, 23.764], [-23.571, -1.542, 23.764], [-25.31, -3.568, 23.764], [-22.557, -4.019, 23.764], [-26.324, -1.091, 23.764], [-28.064, -3.118, 23.764], [-29.803, -5.145, 23.764], [-27.05, -5.595, 23.764], [-30.817, -2.668, 23.764]]}, "structure_relaxed_by_DFT": {"cell_angstrom": [[-2.028, 4.954, 0.0], [-24.205, -9.908, 0.0], [0.0, 0.0, 29.264]], "elements": ["O", "O", "O", "O", "O", "O", "La", "La", "La", "La", "Al", "Al", "Al", "Al", "O", "O", "O", "O", "O", "O", "O", "O", "O", "O", "O", "O", "La", "La", "La", "La", "Al", "Al", "Al", "Al", "O", "O", "O", "O", "O", "O", "O", "O", "O", "O", "O", "O", "La", "La", "La", "La", "Al", "Al", "Al", "Al", "O", "O", "O", "O", "O", "O", "O", "O", "O", "O", "O", "O", "La", "La", "La", "La", "Al", "Al", "Al", "Al", "O", "O", "O", "O", "O", "O", "O", "O", "O", "O", "O", "O", "La", "La", "La", "La", "Al", "Al", "Al", "Al", "O", "O", "O", "O", "O", "O", "O", "O", "O", "O", "O", "O", "La", "La", "La", "La", "Al", "Al", "Al", "Al", "O", "O", "O", "O", "O", "O", "Os", "Os", "Os", "Os", "Os", "Os", "Os", "Os", "Os", "Os", "Os", "Os", "Os", "Os", "Os", "Os", "Os", "Os", "Os", "Os", "Os", "Os", "Os", "Os", "Os", "Os", "Os", "Os", "Os", "Os", "Os", "Os", "Os", "Os", "Os", "Os", "Os", "Os", "Os", "Os", "Os", "Os", "Os", "Os", "Os", "Os", "Os", "Os", "Os", "Os", "Os", "Os", "Os", "Os", "Os", "Os", "Os", "Os", "Os", "Os", "Os", "Os", "Os", "Os", "Os", "Os", "Os", "Os", "Os", "Os", "Os", "Os", "Os", "Os", "Os", "Os", "Os", "Os", "Os", "Os", "Os", "Os", "Os", "Os", "Os", "Os", "Os", "Os"], "positions_angstrom": [[-9.143, -3.412, 5.501], [-21.245, -8.366, 5.501], [-4.887, 3.45, 5.5], [-16.99, -1.504, 5.5], [-2.165, 1.704, 6.619], [-14.267, -3.25, 6.619], [-9.204, 1.975, 6.414], [-21.306, -2.979, 6.414], [-1.154, -0.43, 6.414], [-13.257, -5.385, 6.414], [-4.099, -1.662, 6.667], [-16.202, -6.616, 6.667], [-12.167, 0.79, 6.666], [-24.27, -4.164, 6.666], [-8.427, -0.256, 6.62], [-20.53, -5.211, 6.62], [-12.676, -0.862, 6.94], [-24.778, -5.816, 6.94], [-5.618, -0.837, 6.94], [-17.72, -5.791, 6.94], [-6.52, 1.701, 7.312], [-18.623, -3.254, 7.312], [-11.534, -3.302, 7.31], [-23.637, -8.256, 7.31], [-11.018, 1.032, 8.05], [-23.121, -3.922, 8.05], [-4.028, 1.285, 8.011], [-16.13, -3.669, 8.011], [-10.05, -1.262, 8.011], [-22.152, -6.216, 8.011], [-1.026, 2.49, 7.869], [-13.128, -2.465, 7.869], [-7.066, -0.016, 7.87], [-19.168, -4.97, 7.87], [-3.108, -1.03, 8.05], [-15.211, -5.984, 8.05], [-7.554, -1.738, 8.636], [-19.656, -6.692, 8.636], [-2.582, 3.373, 8.636], [-14.684, -1.581, 8.636], [-1.46, 0.888, 8.992], [-13.562, -4.066, 8.992], [-8.498, 0.82, 8.993], [-20.601, -4.134, 8.993], [-5.961, 0.223, 9.473], [-18.064, -4.731, 9.473], [-11.146, -4.558, 9.594], [-23.248, -9.512, 9.594], [-7.12, 2.866, 9.595], [-19.222, -2.089, 9.595], [-10.082, 1.654, 9.596], [-22.185, -3.3, 9.596], [-2.006, -0.817, 9.596], [-14.108, -5.771, 9.596], [-12.173, -1.861, 9.473], [-24.276, -6.816, 9.473], [-4.518, 2.408, 10.194], [-16.621, -2.546, 10.194], [-9.612, -2.408, 10.194], [-21.715, -7.362, 10.194], [-10.584, 0.062, 10.486], [-22.683, -4.888, 10.518], [-3.476, -0.034, 10.486], [-15.575, -4.984, 10.516], [-2.974, 4.35, 11.162], [-15.064, -0.603, 11.161], [-8.011, -0.394, 11.014], [-20.125, -5.344, 11.058], [-1.966, 2.088, 11.045], [-14.082, -2.867, 11.036], [-5.056, 0.813, 11.058], [-17.164, -4.123, 11.075], [-11.115, -1.656, 11.052], [-23.21, -6.613, 11.078], [-7.142, -2.715, 11.145], [-19.25, -7.646, 11.17], [-11.622, -3.359, 11.645], [-23.779, -8.314, 11.664], [-6.641, 1.644, 11.65], [-18.74, -3.288, 11.659], [-5.567, -0.766, 11.943], [-17.662, -5.689, 12.001], [-12.57, -0.9, 11.971], [-24.681, -5.84, 11.985], [-10.058, -1.412, 12.675], [-22.138, -6.42, 12.698], [-3.054, -1.226, 12.623], [-15.17, -6.144, 12.696], [-11.108, 1.206, 12.613], [-23.221, -3.774, 12.689], [-26.229, -4.973, 12.755], [-14.092, -0.014, 12.736], [-6.035, -2.45, 12.722], [-18.152, -7.401, 12.758], [-4.161, 1.38, 12.677], [-16.237, -3.504, 12.699], [-8.588, 0.785, 13.323], [-20.714, -4.16, 13.337], [-1.609, 0.801, 13.365], [-13.601, -4.06, 13.312], [-2.499, 3.312, 13.623], [-14.569, -1.602, 13.658], [-7.49, -1.655, 13.597], [-19.616, -6.566, 13.666], [-6.71, 2.784, 13.984], [-18.834, -2.194, 14.017], [-12.025, -2.114, 14.192], [-24.18, -7.067, 14.246], [-6.084, 0.492, 14.191], [-18.119, -4.47, 14.25], [-8.951, -0.806, 13.955], [-21.11, -5.727, 14.035], [-2.985, 1.686, 14.014], [-15.001, -3.256, 14.013], [-10.892, -4.207, 13.983], [-23.08, -9.174, 14.024], [-4.039, 1.016, 15.233], [-15.812, -4.334, 15.102], [-10.047, -1.002, 15.255], [-22.488, -5.624, 15.115], [-7.605, 1.221, 17.271], [-8.587, 3.698, 17.265], [-10.279, 1.687, 17.302], [-12.118, -0.334, 17.301], [-11.418, 4.14, 17.219], [-13.127, 2.093, 17.318], [-14.84, 0.084, 17.27], [-16.575, -1.929, 17.289], [-15.813, 2.582, 17.268], [-17.608, 0.56, 17.175], [-19.303, -1.522, 17.275], [-21.047, -3.489, 17.29], [-20.379, 1.0, 17.306], [-22.025, -1.045, 17.277], [-23.77, -3.07, 17.287], [-25.528, -5.041, 17.255], [-24.785, -0.586, 17.183], [-26.613, -2.621, 17.286], [-28.25, -4.66, 17.3], [-30.096, -6.675, 17.279], [-29.274, -2.12, 17.299], [-30.943, -4.164, 17.212], [-7.338, 2.742, 19.38], [-8.333, 5.223, 19.358], [-10.088, 3.207, 19.356], [-11.818, 1.176, 19.401], [-9.066, 0.706, 19.365], [-12.843, 3.647, 19.379], [-14.584, 1.616, 19.375], [-16.334, -0.406, 19.357], [-13.566, -0.862, 19.366], [-17.337, 2.063, 19.36], [-19.065, 0.039, 19.364], [-20.808, -1.982, 19.364], [-18.049, -2.44, 19.393], [-21.828, 0.488, 19.398], [-23.568, -1.536, 19.355], [-25.3, -3.552, 19.384], [-22.554, -4.021, 19.359], [-26.309, -1.082, 19.36], [-28.055, -3.112, 19.399], [-29.805, -5.144, 19.365], [-27.028, -5.588, 19.352], [-30.819, -2.66, 19.356], [-7.576, 1.221, 21.527], [-8.59, 3.698, 21.527], [-10.33, 1.672, 21.527], [-12.07, -0.355, 21.527], [-11.344, 4.149, 21.527], [-13.084, 2.122, 21.527], [-14.823, 0.095, 21.527], [-16.563, -1.931, 21.527], [-15.837, 2.572, 21.527], [-17.577, 0.546, 21.527], [-19.316, -1.481, 21.527], [-21.056, -3.508, 21.527], [-20.33, 0.996, 21.527], [-22.07, -1.031, 21.527], [-23.809, -3.057, 21.527], [-25.549, -5.084, 21.527], [-24.823, -0.58, 21.527], [-26.563, -2.607, 21.527], [-28.302, -4.634, 21.527], [-30.042, -6.66, 21.527], [-29.316, -2.157, 21.527], [-31.056, -4.183, 21.527], [-7.335, 2.722, 23.682], [-8.349, 5.2, 23.682], [-10.088, 3.173, 23.682], [-11.828, 1.146, 23.682], [-9.074, 0.696, 23.682], [-12.842, 3.623, 23.682], [-14.581, 1.597, 23.682], [-16.321, -0.43, 23.682], [-13.567, -0.88, 23.682], [-17.335, 2.047, 23.682], [-19.074, 0.02, 23.682], [-20.814, -2.006, 23.682], [-18.06, -2.457, 23.682], [-21.828, 0.471, 23.682], [-23.567, -1.556, 23.682], [-25.307, -3.583, 23.682], [-22.553, -4.033, 23.682], [-26.321, -1.106, 23.682], [-28.06, -3.132, 23.682], [-29.8, -5.159, 23.682], [-27.046, -5.61, 23.682], [-30.814, -2.682, 23.682]]}, "run_times": ["search of a film's placings with PET-MAD (208 atoms): 223 s on 16 vCPUs (AMD EPYC).", "r²SCAN+rVV10 relaxation of a slab, 5 runs (88 to 208 atoms): 80 to 723 s each on 16 vCPUs (AMD EPYC).", "r²SCAN+rVV10 levels of a slab (208 atoms): 207 s on 16 vCPUs (AMD EPYC)."]}